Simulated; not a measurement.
{"what": "The passage of one Ir atom through monolayer 1H-MoS₂ with O in place of both S atoms of one column.", "series": ["Metals through monolayer 1H-MoS₂ with O in place of both S atoms of one column (the metal changes)", "Ir through openings in monolayer 1H-MoS₂ (the opening changes)"], "method": "Plane-wave PAW DFT in our DFT code, with a smooth cutoff about 570 eV, Gaussian smearing of 0.01 eV, a dipole correction and a search for lower electronic states at each minimum and top. Structures, and every value that names no other method, are from r²SCAN+rVV10 on Γ alone, at its own lattice constant. The values of HSE06+rVV10, rev-vdW-DF2, RPBE are single points at those structures, and not their own minima or saddles. HSE06's rVV10 has our DFT code's own fitted damping. RPBE has no dispersion. Each value under energies includes the change that r²SCAN+rVV10 gave on a Γ-centred 3×3 k-mesh. The periodic cell is neutral, with one guest, and the sheet free-standing, with no substrate, metal film or field. Energies are static, with no zero-point or thermal terms, and with collinear spin and no spin–orbit coupling.", "search": "The learned potential PET-MAD-S 1.6 proposed the structures: it dropped the atom on up to ten spots of each face (or of one, where they're alike) and put it at 16 random places in the sheet, all within 2.4 Å of the defect's middle, and relaxed 14 ways through, of which 2 had their minima relaxed in DFT. The minima and tops given here were then relaxed in r²SCAN+rVV10, with every atom free and the cell fixed, the tops by a climbing elastic band. The atom was also dropped into the widest channel in r²SCAN+rVV10 itself. The path is the lowest over all those hops, which may be joined through copies by symmetry. Hops that looked far lower than the highest weren't climbed. No path was tried on which the atom stays behind in place of one of the sheet's, so a lower route may exist. The landings and the path were chosen on the coarser k-mesh. In choosing the deepest minimum, three more within 0.15 eV of the lowest were also compared on the finer one.", "lab_check": "The barriers are unchecked, as we found no measured one for a metal's passage through a known opening. Against related measurements, mostly on supported sheets or bulk crystals, r²SCAN+rVV10 missed two of our marks. Taking a top under the free atom's energy plus 0.3 eV as passable, it gave 4 of 5 reported outcomes (3 of them inferred with DFT's help), but not the only one that was blocked, Au at bilayer silica. For K on graphene it gave a binding 46% (0.46 eV) stronger, and a height just over 7% lower, than those on graphite, against marks of 25% and 7%. It met our marks on 6 bond lengths in graphene's holes (1.2% off on average; 4 are EXAFS fits of N-doped carbon powders) and on adatoms' sites and magnetism (5 of 6 right, but not Co's site).", "known_errors": "The search can miss a lower path or minimum. A second one, with other random starts and twice the effort, moved 5 of 58 random cases' barriers by over 0.1 eV: one down by 0.4 eV (53%), and four up by 8 to 14%. Another learned potential led DFT to a barrier over 0.1 eV lower in 2 of 27 (by 4 to 5%), and to such a deeper minimum in 1 of 28 (by 7% of its binding). Cells about twice as large moved 10 barriers by 0.05 eV on average (1.5% of their mean, but 45% of the smallest), and their binding energies by up to 7%, though the cases that depend most on the k-mesh weren't among them. In 4 cases VASP, on the same structures, differed by up to 0.02 eV in the barrier (at most 8%) and up to 0.13 eV in the binding energy (29% of that one).", "definitions": "A minimum counts if the guest has pulled none of the sheet's atoms from its place and lies within 3.2 Å of the defect's axis, or else only where no other was found. A landing is the lowest such one that an atom dropped from that side relaxed into, which can lie within the sheet, or at which the proposed paths stopped at over 2.1 Å from the middle on that side, if the way from there has the same top. A barrier is the path's top over that landing, so it leaves out the energy to get away again afterwards. The binding energy is the free atom's and the empty sheet's, less that of the deepest minimum that counts, which needn't lie on the path. A height is over the sheet's middle plane, as that lies about the atom. The solid metal is fcc Ir.", "empty_sheet": {"cell": "Mo27S52O2", "unstrained_lattice_constant_A": 3.172, "faces_are_alike": true, "widest_straight_channel_radius_to_the_nuclei_A": 1.77, "cell_moment_muB": {"r²SCAN+rVV10": 0.0, "HSE06+rVV10": 0.0, "rev-vdW-DF2": 0.0, "RPBE": 0.0}, "highest_filled_and_lowest_empty_level_from_the_upper_vacuum_eV": {"r²SCAN+rVV10": [-6.11, -4.48], "HSE06+rVV10": [-6.43, -4.36]}, "about": "This is the lowest form that was found from starts near the plain cut. One whose atoms have hopped to other sites could be lower.", "largest_move_as_the_opening_relaxed_A": 0.16}, "free_atom_moment_muB": {"r²SCAN+rVV10": 3.0, "HSE06+rVV10": 3.0, "rev-vdW-DF2": 3.0, "RPBE": 3.0}, "energies": {"barrier_from_above_eV": {"r²SCAN+rVV10": 2.99, "HSE06+rVV10": 2.55, "rev-vdW-DF2": 3.0, "RPBE": 3.44}, "binding_energy_eV": {"r²SCAN+rVV10": 2.61, "HSE06+rVV10": 2.46, "rev-vdW-DF2": 2.84, "RPBE": 1.8}, "top_over_the_free_atom_eV": {"r²SCAN+rVV10": 0.38, "HSE06+rVV10": 0.09, "rev-vdW-DF2": 0.16, "RPBE": 1.64}, "deepest_minimum_over_the_solid_metal_eV": {"r²SCAN+rVV10": 4.97}, "top_over_the_solid_metal_eV": {"r²SCAN+rVV10": 7.96}, "deepest_minimum_over_an_adatom_on_the_perfect_sheet_eV": {"r²SCAN+rVV10": 0.59, "HSE06+rVV10": 0.57, "rev-vdW-DF2": 0.61, "RPBE": 0.64}, "top_over_an_adatom_on_the_perfect_sheet_eV": {"r²SCAN+rVV10": 3.58, "HSE06+rVV10": 3.12, "rev-vdW-DF2": 3.62, "RPBE": 4.08}}, "agreement": {"barrier_from_above": "The 4 functionals span 0.89 eV (30% of r²SCAN+rVV10's value), and agree on the sign.", "binding_energy": "The 4 functionals span 1.04 eV (40% of r²SCAN+rVV10's value), and agree on the sign.", "top_over_the_free_atom": "The 4 functionals span 1.55 eV (408% of r²SCAN+rVV10's value), and agree on the sign."}, "rates": {"about": "log₁₀ of the passages a second of an atom at the upper landing, by Arrhenius's law with an assumed, and not calculated, attempt frequency of 10¹³ per second. It leaves out getting away on the far side, and the atom's leaving by easier ways.", "at_100_C": {"r²SCAN+rVV10": -27.4, "HSE06+rVV10": -21.4, "rev-vdW-DF2": -27.5, "RPBE": -33.5, "spread_in_decades": 12.0}, "at_400_C": {"r²SCAN+rVV10": -9.4, "HSE06+rVV10": -6.1, "rev-vdW-DF2": -9.5, "RPBE": -12.8, "spread_in_decades": 6.7}}, "landing_from_above": {"height_A": 2.6, "nearest_neighbours_A": {"S": [2.2, 2.2], "O": [2.27], "Mo": [2.63]}, "guest_hirshfeld_moment_muB": 0.85, "guest_bader_charge_e": 0.3, "largest_move_of_a_sheet_atom_A": 0.23, "cell_moment_muB": {"r²SCAN+rVV10": 1.0, "HSE06+rVV10": 1.0, "rev-vdW-DF2": 1.0, "RPBE": 1.0}, "highest_filled_and_lowest_empty_level_from_the_upper_vacuum_eV": {"r²SCAN+rVV10": [-5.58, -4.95], "HSE06+rVV10": [-5.87, -4.49]}}, "top_of_the_path": {"height_A": 0.32, "nearest_neighbours_A": {"O": [2.16], "S": [2.26, 2.27], "Mo": [2.31, 2.5, 2.55]}, "guest_hirshfeld_moment_muB": 0.18, "guest_bader_charge_e": 0.23, "sheet_bonds_opened": ["Mo–S from 2.40 to 3.97 Å", "Mo–S from 2.40 to 3.53 Å"], "sheet_bonds_made": ["Mo–S from 3.86 to 2.54 Å", "Mo–S from 3.86 to 2.59 Å"], "largest_move_of_a_sheet_atom_A": 1.32, "cell_moment_muB": {"r²SCAN+rVV10": 1.0, "HSE06+rVV10": 1.0, "rev-vdW-DF2": 1.0, "RPBE": 1.0}, "highest_filled_and_lowest_empty_level_from_the_upper_vacuum_eV": {"r²SCAN+rVV10": [-5.38, -5.03], "HSE06+rVV10": [-5.72, -4.9]}, "energy_of_bending_the_sheet_alone_eV": 7.21}, "lower_minimum_away_from_the_opening": {"under_the_deepest_that_counts_eV": 0.64, "height_A": 2.64, "from_the_axis_A": 3.66, "nearest_neighbours_A": {"S": [2.22, 2.22, 2.22], "Mo": [2.67]}}, "path": {"about": "From above to below, in r²SCAN+rVV10, without the finer mesh. Energies count from the landing from above, and the images' include the smearing's entropy.", "steps": [{"minimum_eV": 0.0, "height_A": 2.6, "nearest_neighbours_A": {"S": [2.2, 2.2], "O": [2.27], "Mo": [2.63]}}, {"hop": "not climbed, as it looked far lower than the highest"}, {"minimum_eV": 0.05, "height_A": 2.64, "nearest_neighbours_A": {"S": [2.13, 2.17], "Mo": [2.67]}}, {"hop": "not climbed, as it looked far lower than the highest"}, {"minimum_eV": 0.08, "height_A": 1.49, "nearest_neighbours_A": {"O": [1.98], "S": [2.24, 2.63], "Mo": [2.25, 2.71, 2.85]}}, {"hop": "climbed", "top_eV": 2.94, "images_height_A": [1.49, 1.38, 1.13, 0.77, 0.32, 0.0], "images_eV": [0.08, 0.68, 1.98, 2.54, 2.94, 2.75], "images_cell_moment_muB": [1.0, 1.0, 1.0, 1.0, 1.0, 1.0]}, {"minimum_eV": 2.75, "height_A": 0.0, "nearest_neighbours_A": {"O": [2.2, 2.2], "S": [2.25, 2.25], "Mo": [2.28, 2.51, 2.58]}}, {"hop": "a copy of another by symmetry", "top_eV": 2.94, "images_height_A": [-0.0, -0.32, -0.77, -1.13, -1.38, -1.49], "images_eV": [2.75, 2.94, 2.54, 1.98, 0.68, 0.08], "images_cell_moment_muB": [1.0, 1.0, 1.0, 1.0, 1.0, 1.0]}, {"minimum_eV": 0.08, "height_A": -1.49, "nearest_neighbours_A": {"O": [1.98], "S": [2.24, 2.63], "Mo": [2.25, 2.71, 2.85]}}, {"hop": "not climbed, as it looked far lower than the highest"}, {"minimum_eV": 0.05, "height_A": -2.64, "nearest_neighbours_A": {"S": [2.13, 2.17], "Mo": [2.67]}}, {"hop": "not climbed, as it looked far lower than the highest"}, {"minimum_eV": 0.0, "height_A": -2.6, "nearest_neighbours_A": {"S": [2.2, 2.2], "O": [2.27], "Mo": [2.63]}}], "crosses_this_far_from_the_axis_A": 1.7, "higher_paths_tops_eV": [2.97]}, "structures": {"about": "Cartesian positions in Å, from r²SCAN+rVV10, of the guest and of 24 of the sheet's atoms about its way.", "cell": [[14.276, 8.242, 0.0], [-14.276, 8.242, 0.0], [0.0, 0.0, 17.0]], "empty": ["Mo 3.14 -1.81 0.00", "Mo 1.46 0.84 0.00", "S 3.10 0.01 1.55", "S 3.10 0.01 -1.55", "Mo 4.72 0.92 0.00", "Mo -1.46 0.84 0.00", "O 0.00 0.00 1.17", "O 0.00 0.00 -1.17", "Mo -3.16 3.63 0.00", "S -1.56 2.68 1.55", "S -1.56 2.68 -1.55", "Mo 0.00 3.63 0.00", "S 1.56 2.68 1.55", "S 1.56 2.68 -1.55", "S 0.00 5.47 1.56", "Mo 3.16 3.63 0.00", "Mo -3.14 -1.81 0.00", "S -1.54 -2.69 1.55", "S -1.54 -2.69 -1.55", "Mo 0.00 -1.69 0.00", "S 1.54 -2.69 1.55", "S 1.54 -2.69 -1.55", "S -3.10 0.01 1.55", "S -3.10 0.01 -1.55"], "landing_from_above": ["Ir 1.53 0.88 2.65", "Mo 3.16 -1.84 0.00", "Mo 1.48 0.85 0.02", "S 3.23 -0.12 1.68", "S 3.09 0.02 -1.51", "Mo 4.73 0.92 0.03", "Mo -1.48 0.86 0.00", "O 0.00 0.00 1.23", "O 0.01 0.00 -1.12", "Mo -3.16 3.63 -0.01", "S -1.58 2.69 1.55", "S -1.56 2.68 -1.56", "Mo -0.02 3.66 0.00", "S 1.52 2.86 1.69", "S 1.56 2.67 -1.51", "S -0.02 5.50 1.55", "Mo 3.16 3.64 0.03", "Mo -3.14 -1.81 0.00", "S -1.54 -2.70 1.55", "S -1.54 -2.69 -1.56", "Mo 0.00 -1.71 0.00", "S 1.54 -2.71 1.55", "S 1.53 -2.69 -1.56", "S -3.11 0.02 1.55", "S -3.10 0.02 -1.56"], "top_of_the_path": ["Ir 0.60 1.58 0.40", "Mo 3.57 -2.00 -0.02", "Mo 1.62 -0.47 0.04", "S 3.38 -0.17 1.60", "S 3.30 -0.09 -1.56", "Mo 4.84 0.90 0.02", "Mo -1.71 0.72 -0.02", "O -0.28 -0.20 1.26", "O -0.24 -0.23 -1.15", "Mo -3.14 3.66 -0.01", "S -1.55 2.71 1.54", "S -1.53 2.74 -1.50", "Mo -0.02 4.03 0.07", "S 1.57 3.10 1.77", "S 1.51 2.81 -1.27", "S -0.03 5.77 1.64", "Mo 3.19 3.77 0.11", "Mo -3.29 -1.86 -0.02", "S -1.77 -2.80 1.62", "S -1.74 -2.79 -1.64", "Mo -0.36 -1.90 0.01", "S 1.57 -2.56 1.48", "S 1.56 -2.56 -1.50", "S -3.26 -0.04 1.57", "S -3.23 -0.04 -1.64"]}, "run_times": ["relaxation with r²SCAN+rVV10 in our DFT code (3 atoms): 6 s on 8 vCPUs (AMD EPYC).", "starting structures, relaxed by the learned potential PET-MAD-S 1.6 (81 atoms): 46 s on 4 vCPUs (AMD EPYC).", "r²SCAN+rVV10 relaxations in our DFT code, with searches for lower electronic states, 15 runs (81 to 82 atoms): 117 to 627 s each on 16 vCPUs (AMD EPYC, Intel Xeon).", "a search for resting places and paths, by the learned potential PET-MAD-S 1.6 (82 atoms): 1,638 s on 8 vCPUs (AMD EPYC).", "r²SCAN+rVV10 climbing elastic band in our DFT code, with a search for lower electronic states at its top, 3 runs (82 atoms): 1,945 to 3,710 s each on 16 vCPUs (AMD EPYC, Intel Xeon).", "single points in our DFT code, with searches for lower electronic states, by r²SCAN+rVV10, rev-vdW-DF2, RPBE, 7 runs (1 to 82 atoms): 139 to 1,878 s each on 16 vCPUs (AMD EPYC, AMD EPYC 9755, Intel Xeon 6975P-C).", "HSE06+rVV10 single point in our DFT code, started from r²SCAN+rVV10's, with searches for lower electronic states, 4 runs (1 to 82 atoms): 32 to 53 s each on one H200.", "single points in our DFT code, with searches for lower electronic states, by r²SCAN+rVV10 (81 atoms): 371 s on 16 vCPUs (AMD EPYC).", "r²SCAN+rVV10 relaxation of the solid metal in our DFT code (1 atoms): 9 s on 8 vCPUs (AMD EPYC)."]}